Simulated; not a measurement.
{"formula": "Ca2B6O11", "space_group": "P2_1/c", "property": "point defect", "of": {"defect": "Ca vacancy", "site": ["Ca", "4e", 0.0251, 0.0085, 0.2814]}, "method": {"name": "HSE06 supercell at one k-point, with the atoms held where r²SCAN left them after a search in PBEsol, and corrected for its size", "program": "VASP 6.6.1, with our DFT code for the band gap and the permittivities, and pydefect 0.10.1 for the correction", "known_error": "This sort of defect wasn't checked systematically, but donors' levels deeper than 0.1 eV were 0.3 eV from measured ones on average, and anion vacancies' 0.5 eV; it binds localised holes less deeply than our study in r²SCAN, by up to 2 eV in the widest gaps."}, "notes": ["At a charge of 0 or above, the vacancy's holes can bond the anions around it in many ways. So further starting structures brought those anions together, or moved one towards the empty site. The most promising new structures, if any, were also relaxed in r²SCAN, and count where it finds them clearly lower. A still lower one isn't ruled out.", "Only the nearest neighbours are listed, so longer bonds may be left out.", "The remaining notes are on the crystal's structure and ground state.", "The gap in r²SCAN is typically 20 to 30% too narrow, by our tests."], "caution": "Some of these results are doubtful; see the notes after them.", "structure": {"cell": {"a": 8.568, "b": 10.724, "c": 8.631, "beta": 111.31}, "sites": [["Ca", "4e", 0.0251, 0.0085, 0.2814], ["Ca", "4e", 0.4157, 0.1615, 0.6406], ["B", "4e", 0.0092, 0.2495, 0.9881], ["B", "4e", 0.196, 0.237, 0.3073], ["B", "4e", 0.24, 0.6157, 0.6212], ["B", "4e", 0.2852, 0.6554, 0.1006], ["B", "4e", 0.287, 0.0635, 0.9599], ["B", "4e", 0.4163, 0.08, 0.267], ["O", "4e", 0.0709, 0.1988, 0.1543], ["O", "4e", 0.0803, 0.6527, 0.6261], ["O", "4e", 0.1142, 0.6351, 0.0287], ["O", "4e", 0.1437, 0.195, 0.4448], ["O", "4e", 0.2199, 0.5506, 0.463], ["O", "4e", 0.2239, 0.1241, 0.8075], ["O", "4e", 0.326, 0.5352, 0.7647], ["O", "4e", 0.3458, 0.7264, 0.6376], ["O", "4e", 0.362, 0.1803, 0.3462], ["O", "4e", 0.3983, 0.5582, 0.1378], ["O", "4e", 0.3997, 0.1189, 0.0959]], "relaxed_in": "r²SCAN", "starting_structure": "a calculated one from the Materials Project"}, "values": {"host_band_gap_eV": 7.52, "stable_charges": [2, 0, -1, -2], "further_charges_may_be_stable": true, "transition_levels": [{"charges": "+2/0", "above_valence_band_eV": 0.89, "below_conduction_band_eV": 6.63}, {"charges": "0/-1", "above_valence_band_eV": 1.1, "below_conduction_band_eV": 6.42}, {"charges": "-1/-2", "above_valence_band_eV": 1.43, "below_conduction_band_eV": 6.09}]}, "ground_state": {"method": "r²SCAN", "program": "our DFT code", "energy_above_hull_meV_per_atom": 0, "magnetic_order": "none"}, "notes_on_the_results": {"notes": ["Charges from +2 to −2 were calculated, in a supercell of 76 atoms whose images lie 8.6 Å apart. There, at one mean-value k-point, away from Γ, VASP relaxed 55 defect structures with PBEsol, and then, with r²SCAN, the best at each charge that the defect held. A relaxation stops, often at its first step in the second functional, once it is predicted to gain under 4 meV more in the first or 8 meV in the second, and that gain is counted. One that runs out of steps may have up to 50 meV left. The size correction (after Kumagai and Oba) uses a static permittivity of 6.6 to 7.3 by axis. Of two sites it is on the one that is lowest at a charge of −2, by 0.18 eV in PBEsol. Its other charges were started only there, and on another site its levels may differ.", "VASP then ran HSE06 on five of the defect's structures and on the perfect cell, with the atoms held. Those are the states that were stable in r²SCAN or might become so, and the hybrid hasn't tested any other charge. The valence-band top is the perfect cell's highest level, moved by r²SCAN's step from its k-point to the true top, and the gap of 7.5 eV is HSE06's by our DFT code.", "As the Fermi level rises through the gap, the defect's charge goes from +2 to 0, then −1, then −2. (+2/0) lies 0.89 eV above the valence-band top and 6.63 eV below the conduction-band bottom. It takes more than one electron at once, but there the charge +1 lies 0.07 eV higher, so near that a negative U isn't shown. (0/−1) lies 1.10 eV above the valence-band top and 6.42 eV below the conduction-band bottom. (−1/−2) lies 1.43 eV above the valence-band top and 6.09 eV below the conduction-band bottom.", "Counting from the valence-band top, the study from r²SCAN's energies, in the same gap, has (+2/−1) unsettled at 0.58 eV; (−1/−2) at 2.51 eV. That study's energy at a charge of −1 isn't plain r²SCAN's, whose self-interaction tends to spread a carrier. The trapped hole's energy is taken from its orbital, as calculated in the same structure without that carrier. Not all of that study's levels are settled.", "At a charge of −2, its 8 nearest O (at first 2.34 to 2.72 Å away) move about 0.1 Å outwards, and its 2 nearest B (at first 2.83 Å away) move about 0.1 Å inwards. At a charge of −1, with one unpaired electron and 76% of the atoms' spin on one O, its 8 nearest O (at first 2.34 to 2.72 Å away) move about 0.1 Å outwards, and its 2 nearest B (at first 2.83 Å away) move about 0.1 Å inwards. At a charge of 0, one O atom nearby moves 1.8 Å, and then has 1 B at 1.43 Å and 1 O at 1.48 Å. At a charge of +2, one O atom nearby moves 3.7 Å, into the empty site, and then has 2 O at 1.47 Å.", "At a charge of +2, HSE06 leaves a force of 1.1 eV/Å, net of any in the perfect cell, on an atom, so that state might gain up to some tenths of an eV by relaxing. With self-interaction taken out, the study in r²SCAN traps a hole 2.51 eV from the valence-band top, at a charge of −1. Methods can differ by half an eV or more on such a carrier, even on one structure.", "HSE06 often makes so wide a gap too narrow, by a few tenths of an eV or, in the widest, by over 2 eV, so levels may lie further from one edge or both than is given, and one just inside the true gap may be missed."]}, "run_times": {"this_property": ["Our DFT code, r²SCAN single point (76 atoms, 16 k-points): 23 s on 16 vCPUs (Intel Xeon).", "Our DFT code, HSE06 single point (76 atoms, 8 k-points): 2.4 min on 32 vCPUs (Intel Xeon).", "Our DFT code, r²SCAN single point with band energies (76 atoms, 36 k-points, bands at 4 k-points): 23 s on 16 vCPUs (Intel Xeon).", "Our DFT code, r²SCAN DFPT Γ-point phonons, permittivity and Born charges with their ground state (76 atoms, 16 k-points, further k-points of its own for the field's response): 12 min on 16 vCPUs (Intel Xeon).", "pydefect, finite-size charge corrections, 52 runs: 1 to 4 s each on 4 vCPUs, summing to 2.0 min.", "Its runs, timed or not, include those on the perfect crystal, and the semilocal search for the defect's structures."]}}